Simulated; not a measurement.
{"formula": "Ti2In", "space_group": "Cmcm", "property": "magnetic ordering temperature, exchange couplings and magnons", "method": {"name": "r²SCAN linear response, with a classical Monte Carlo", "program": "The DFT code and UppASD 6.0.2"}, "notes": ["The spins are turned slightly, with all the electrons free to relax, and the energy is mapped on E = −Σ J e·e over pairs of unit vectors, so a positive J favours parallel spins.", "The model leaves out anisotropy, which can hold a collinear order against a small gain.", "The Curie–Weiss temperature is much rougher than an ordering temperature, and can have the wrong sign where couplings compete.", "A coupling's neighbours are the number of such pairs that an atom of its first site has, on average.", "An element's sites are numbered as they come in the structure."], "caution": "Some of these results are doubtful; see the notes after them.", "values": {"neel_temperature_K": null, "mean_field_temperature_K": null, "curie_weiss_temperature_K": -319, "model_keeps_the_order": false, "magnon_bandwidth_meV": null, "mean_spins_with_what_they_induce_μB": {"Ti1": 1.18, "Ti2": 0.94}, "chief_couplings": [{"pair": "Ti1–Ti2", "distance_Å": 2.85, "neighbours": 1, "spins": "parallel", "J_meV": -11.3}, {"pair": "Ti1–Ti2", "distance_Å": 2.85, "neighbours": 1, "spins": "opposed", "J_meV": -1.9}, {"pair": "Ti1–Ti2", "distance_Å": 3.82, "neighbours": 2, "spins": "opposed", "J_meV": -11.2}, {"pair": "Ti2–Ti2", "distance_Å": 2.94, "neighbours": 2, "spins": "parallel", "J_meV": 5.7}, {"pair": "Ti2–Ti2", "distance_Å": 2.94, "neighbours": 2, "spins": "opposed", "J_meV": 3.5}, {"pair": "Ti2–Ti2", "distance_Å": 3.16, "neighbours": 2, "spins": "opposed", "J_meV": -34.4}, {"pair": "Ti1–Ti1", "distance_Å": 3.14, "neighbours": 2, "spins": "parallel", "J_meV": 25.6}, {"pair": "Ti1–Ti1", "distance_Å": 3.16, "neighbours": 2, "spins": "opposed", "J_meV": -43.1}]}, "structure": {"cell": {"a": 3.164, "b": 14.681, "c": 4.823}, "sites": [["Ti", "4c", 0, 0.0684, 0.25], ["Ti", "4c", 0, 0.7302, 0.25], ["In", "4c", 0, 0.3949, 0.25]], "relaxed_in": "r²SCAN", "starting_structure": "a calculated one from the Open Quantum Materials Database"}, "ground_state": {"method": "r²SCAN", "program": "dft", "energy_above_hull_meV_per_atom": 0, "magnetic_order": "antiferromagnetic"}, "notes_on_the_results": {"notes": ["The state that began with all its spins parallel has lost its moments, and lies 35 meV per spin above this order in r²SCAN, which is far less than parallel spins do in the model. So its spins don't follow the model, and none of these values can be relied on.", "In this calculation it is a metal.", "All of one atom's couplings add up to: Ti1 +136, Ti2 +80.1 meV. In such a sum each counts as positive where it favours this order. The model fades them out between 12 and 24 Å, and each sum is of the faded ones, though the chief couplings are given whole. Pairs that the crystal's symmetry relates have different couplings in this order, which no Heisenberg model on a rigid lattice would give. One cause may be that the order strains the cell, so that the pairs' lengths differ from those listed by up to 0.02 Å. The couplings are therefore averaged, and then add up to: Ti1 +148, Ti2 +93.5 meV. In the model, parallel spins lie 101 meV per spin above this order, with the structure held.", "In the model this order is stable against every small turn, so no spiral, canting or other order lies lower. That is for the averaged couplings. With those that were calculated, a small turn lowers this order's energy markedly, so a canted state or another order may lie lower.", "In a classical Monte Carlo (UppASD) it orders at 278 K, against 522 K in mean field. Moments this small change their size as they turn, which the model leaves out, so the temperatures may be wrong by a factor of two or more. Couplings that oppose this order cancel 39% of those that favour it. The Monte Carlo's figure is sensitive to errors in that share.", "Magnons, by UppASD's linear spin-wave theory without anisotropy: their band is 335 meV wide, and long waves travel at 74 km/s in the fastest direction. The long waves' speed in the slowest direction couldn't be settled. The higher magnons would be broadened by the electrons' spin flips. The model holds these small moments at a fixed size, so its magnons may be far off.", "Since the couplings that were calculated leave this order far from stable, neither its ordering temperatures nor its magnons count as values.", "The response is on a k-mesh of 400 points, with a smearing of 0.1 eV.", "A metal's distant couplings converge slowly. In our test on 142 metals of up to 16 atoms, by the force theorem, a k-mesh 1.5 times as fine, with the couplings faded out by 36 Å, changed the mean-field temperature by a median 1%. It changed those stiffnesses and magnon speeds that we would give as values by a median 3%, and one in ten by over 14%, and it reversed the order's stability against small turns in 9 of the metals.", "The remaining notes are on the crystal's structure and ground state.", "Only some starts reach its moments, and DFT often gives such a metal moments that the real one lacks, so this one's may not be real.", "In its magnetic order, a distortion strains the crystal by up to 0.5% and shifts atoms by up to 0.02 Å, which is averaged out in the structure that is given."]}, "run_times": {"this_property": ["r²SCAN single point (12 atoms, 72 k-points, spin-polarised, light settings): 11 s on 4 vCPUs (AMD EPYC).", "r²SCAN single point with exchange couplings (12 atoms, 400 k-points, spin-polarised): 31 min on 16 vCPUs (Intel Xeon).", "UppASD, classical Heisenberg Monte Carlo temperature scan with the model's ground state and spin waves (8 spins and 8,248 couplings per cell, supercells of some thousands of spins): 11 min on 4 vCPUs (AMD EPYC).", "Together these used 8.9 vCPU-hours."]}}